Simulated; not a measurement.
{"formula": "Cs3Te2OF10", "space_group": "I4/mmm", "property": "refractive index and optical absorption", "method": {"name": "r²SCAN by independent particles, moved to HSE06's gap, without excitons, local fields, phonons or spin–orbit coupling", "program": "dft", "known_error": "We have no test on magnets, and in our tests on 54 other crystals with direct gaps over 1.2 eV, it missed the refractive index measured below the gap by 3% on average."}, "notes": ["The onsets share the error of HSE06's gap. We have no test on such magnets, and in our tests on 44 magnetic insulators of 3d metals HSE06 missed the measured gap by 0.7 eV on average.", "The remaining notes are on the crystal's structure and ground state.", "r²SCAN can choose the wrong magnetic order, or give one to a crystal that really has none."], "caution": "Some of these results are doubtful; see the notes after them.", "structure": {"cell": {"a": 6.275, "c": 18.148}, "sites": [["Cs", "2a", 0, 0, 0], ["Cs", "4d", 0, 0.5, 0.25], ["Te", "4e", 0, 0, 0.3894], ["O", "2b", 0, 0, 0.5], ["F", "4e", 0, 0, 0.2768], ["F", "16m", 0.228, 0.228, 0.3768]], "relaxed_in": "r²SCAN", "starting_structure": "a calculated one, made by putting other elements into a structure from the Materials Project or the Crystallography Open Database and relaxing it with the learned potential PET-OMat"}, "values": {"refractive_index_at_long_wavelengths": 1.76, "electronic_permittivity": 3.08, "refractive_index_at_589_nm": 2.11, "refractive_index_at_589_nm_by_polarisation": {"across c": 1.55, "along c": 2.91}, "birefringence_at_long_wavelengths": 0.44, "birefringence_at_589_nm": 1.363, "abbe_number": null, "onset_of_direct_absorption_at_1_per_μm_eV": 1.22, "onset_above_band_gap_eV": 0.11, "onset_of_direct_absorption_at_10_per_μm_eV": 1.22, "direct_absorption_at_589_nm_per_μm": 0, "efficiency_of_an_ideal_solar_cell_0.5_μm_thick_by_direct_absorption_percent": 6.8}, "ground_state": {"method": "r²SCAN", "program": "dft", "energy_above_hull_meV_per_atom": 87, "magnetic_order": "antiferromagnetic"}, "notes_on_the_results": {"notes": ["Every transition is moved up by 0.67 eV, which makes the least direct gap 1.22 eV, as in HSE06. The band gap in HSE06 is 1.11 eV, and without phonons nothing is absorbed between the two.", "The transition across r²SCAN's least direct gap is weak: its Kane energy 2|p|²/m is 0.04 eV, as a mean over polarisations (0.06 across c and 0.00 along c). The first transition at that point whose mean Kane energy is 1 eV or more lies 1.12 eV higher. But absorption is strong just above that gap, so the transition across the least direct gap doesn't describe the edge.", "Up to 8 eV, the mean ε₂, smoothed by 0.1 eV, has peaks of 6.7 at 2.4 eV, 3.4 at 4.9 eV and 1.8 at 7.0 eV.", "The mean index doesn't rise from 656 nm to 486, where it is 1.91 and 0.12, so it has no Abbe number.", "Sunlight (AM1.5G) offers 44.0 mA/cm² above the band gap of 1.11 eV, of which a film 500 nm thick on a mirror, with no reflection at its front, absorbs 9.5 by direct transitions. With only the radiative loss of a perfect absorber with that gap, a film's efficiency would be 6.8%. That is as uncertain as the absorption near the edge.", "The shift exceeds the gap that it corrects, so the strength of the absorption near the edge is uncertain. Where that absorption is strong, the index is uncertain too, even at long wavelengths. In a magnet one shift for all transitions is crude, and those within an ion's own shell, which colour many such crystals, are missing. If p, d or f levels of Te form a band edge, spin–orbit coupling mixes them, which can brighten a weak or forbidden transition, though not one that parity forbids.", "The order of its spins splits polarisations that the given structure makes alike, so the spread of the onsets is unsure, and the birefringence may owe something to that order.", "The remaining notes are on the crystal's structure and ground state.", "In r²SCAN, a gap as narrow as this crystal's is often half the real one, or less.", "By the formula's charges, its Te has a partly filled s shell, so in the real crystal those ions may split into two valences, and have no moments. In our tests the lowest forms of BaBiO₃, SrBiO₃ and BiO₂ had two Bi sites and no moments."]}, "run_times": {"this_property": ["HSE06 single point with band energies (32 atoms, 3×3×3 k-mesh, bands at 7 k-points, spin-polarised): 88 s on 32 vCPUs (Intel Xeon).", "r²SCAN single point with independent-particle optics (32 atoms, 64 k-points, 32-point k-mesh for the optics, 268 bands, k·p interpolation between the k-points, spin-polarised): 88 s on 16 vCPUs (Intel Xeon).", "r²SCAN single point with independent-particle optics (32 atoms, 64 k-points, 1 k-point for the optics, 46 empty bands, spin-polarised): 60 s on 16 vCPUs (Intel Xeon).", "Together these used 86 vCPU-minutes."]}}